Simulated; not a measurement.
{"formula": "KIO3", "space_group": "R3m", "property": "the electronic and static permittivities, Born charges and optical vibrations at Γ", "method": {"name": "the dielectric response, starting from the crystal as relaxed in PBE+D3", "program": "our DFT code", "run_in": "PBE+D3", "as_run": ["Our DFT code calculated the response to a field and the vibrations at Γ by perturbation theory in PBE+D3, for the relaxed crystal."], "by_quantity": ["birefringence: PBE+D3, of the electrons alone, at long wavelengths; in size", "refractive index: PBE+D3, of the electrons alone, at long wavelengths"], "in_general": "Perturbation theory gives the electronic permittivity and, except in most magnets, the Born charges. Where it can't take the ground state's functional, another stands in. Harmonic vibrations give the ions' part. Against measurements, r²SCAN's electronic permittivity was typically 5% off (HSE06's 2%), at worst 31% high or 66% low, and the top frequency 3%. Across 120 crystals, r²SCAN's static permittivity was typically 4% off below 20, and 21% above. Our DFT code gives the electrons' response and force constants. A repeat uses VASP. Our own scripts take slopes where runs give only forces or Berry phases, impose symmetry and sum rules, find the modes, and apply Gonze and Lee's formulas.", "caveats": ["At room temperature the crystal is triclinic, so a measurement may be of that form and not of this one."]}, "notes": ["Our DFT code calculated the response to a field and the vibrations at Γ by perturbation theory in PBE+D3, for the relaxed crystal."], "values": {"electronic_permittivity": 3.89, "static_permittivity": 9.6, "refractive_index": 1.971, "birefringence": 0.152, "lowest_optical_vibration_at_Γ_in_cm⁻¹": 93, "highest_vibration_at_Γ_without_the_longitudinal_shift_in_cm⁻¹": 694, "highest_vibration_at_Γ_with_the_longitudinal_shift_in_cm⁻¹": 761}, "structure": {"cell": {"a": 6.214, "c": 7.95}, "sites": [["K", "3a", 0, 0, 0], ["I", "3a", 0, 0, 0.5016], ["O", "9b", 0.151, 0.849, 0.3924]], "relaxed_in": "PBE+D3", "starting_structure": "a calculated one from the Materials Project"}, "notes_on_the_results": {"notes": ["Electronic permittivity ε∞, with the ions held: 4.08 in the plane of a and b and 3.49 along c, with a mean of 3.89. Well below the gap and above the vibrations, the mean gives a refractive index of 1.971, and the birefringence is 0.152, with the lower index for a field along c.", "Born charges in e, as means over directions: K +1.24, I +3.97 (principal values +3.18, +4.37 and +4.37), O −1.74 (principal values −3.31, −0.96 and −0.94). For a shift and a field along c they are +1.20, +3.18 and −1.46.", "Static permittivity, with the ions free and the cell held: 10.4 in the plane of a and b and 8.16 along c, with a mean of 9.62. Of the 5.74 that the ions add to the mean, 2.89 comes from the vibration at 94 cm⁻¹ (kinetic energy 80% K and 11% O), 1.06 from that at 93 cm⁻¹ (82% K and 13% I) and 0.89 from that at 658 cm⁻¹ (87% O and 13% I). The polar vibrations' mean frequency, weighted by what each adds and taken over inverse squares, is 111 cm⁻¹.", "Optical vibrations at Γ, without the longitudinal shift, in cm⁻¹: 93*, 94* (×2), 106, 164* (×2), 271* (×2), 314*, 658* (×2), 694*. Those marked * are infrared-active. The lowest one's kinetic energy is 82% K and 13% I, and the highest one's 92% O. With the field that a long polar wave brings, the highest frequency in any direction is 761 cm⁻¹, and that vibration's kinetic energy is 87% O and 13% I."]}, "run_times": {"this_calculation": ["Our DFT code, PBE+D3 DFPT Γ-point phonons, permittivity and Born charges with their ground state (5 atoms, 196 k-points, 784-point k-mesh for the field's response in a reduced basis): 63 s on 4 vCPUs (AMD EPYC)."]}}